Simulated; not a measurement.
{"property": "adsorption energy beyond DFT", "adsorbate": "SiH2Cl2", "adsorbate_name": "dichlorosilane", "adsorbate_formula": "H2Cl2Si", "surface": "bare α-Al₂O₃(0001)", "series": ["Adsorption of the chlorosilanes on bare α-Al₂O₃(0001), changing the number of Cl", "Adsorption of the disubstituted silanes, SiH2X2, on bare α-Al₂O₃(0001), changing the group X", "Adsorption of SiH2Cl2 on bare oxides, changing the oxide", "Adsorption of SiH2Cl2 on bare Al₂O₃, changing its form and face", "Adsorption of SiH2Cl2 on α-Al₂O₃(0001), changing how the surface is ended"], "definition": "The energy of the slab with one adsorbate, less those of the relaxed clean slab and the free adsorbate, so that a negative one means binding. It has no zero-point, thermal or spin–orbit term.", "slab": "The slab was cut from the bulk crystal, with 4 Al–O₃–Al layers, of which the lowest is held. Its back is bare and relaxed. Its cell has 56 Al and 84 O, and one adsorbate on one side, which is 0.73 per nm².", "structures": "A value beyond DFT is from single points on r²SCAN+rVV10's lattice and structures, and not at its own minimum. The structure with the adsorbate is the lowest found in which it stays whole, from poses that learned potentials proposed. Its Si is bonded to 1 O of the surface; 1 of its H is bonded to 1 Al of the surface.", "methods": {"RPA": "Exact exchange and the RPA's correlation on PBEsol's orbitals, with PAW, cutoffs of 570 eV for the orbitals and 200 eV for the response, and the DFT code's own corrections for that cutoff and for the mesh. It takes the whole slab, without spin, in a cell 20 Å high, with the Γ point, and the free adsorbate in a box. rSE adds renormalised single excitations.", "the functionals": "Plane-wave PAW DFT, with a dipole correction and Gaussian smearing of 0.01 eV, extrapolated to none. r²SCAN+rVV10 relaxed the slabs at a cutoff of 570 eV with the Γ point. rev-vdW-DF2, RPBE-D3, HSE06-D3 and ωB97M-V are self-consistent single points on those structures, at 510 eV (570 for ωB97M-V). D3 is the dftd3 library's, with zero damping for RPBE and Becke–Johnson damping for HSE06. The free adsorbate is in a box, at Γ. The DFT code's cutoffs are the middle of a smooth edge, and its single points have its search for lower electronic states. The slab's runs have no spin, and that with the adsorbate was tested for a magnetic state."}, "known_errors": {"beyond DFT": "This sort of face and adsorbate is unchecked against measurements. Against 25 measured energies of small molecules on bare MgO, TiO₂ and ZnO, RPA+rSE erred by 0.15 eV (24%) on average, nearly all by binding too strongly, which met our marks; RPA erred by 0.09 eV (15%) on average, which met our marks; r²SCAN+rVV10 erred by 0.12 eV (20%) in the same cases. In 76 adsorptions on covalent faces, mostly weak ones (with a median of 0.4 eV), correcting a cluster to CCSD(T) moved RPA+rSE by 0.03 eV (6%) on average, and the RPA alone lay 0.09 eV (17%) from the result. In tests of convergence alone, a finer mesh or a higher response cutoff moved the RPA by 0.01 eV (1%) on average.", "the functionals": "Against 25 measured energies of small molecules on bare MgO, TiO₂ and ZnO, r²SCAN+rVV10 passed our check. It missed them by 0.12 eV on average (20% of their mean), always binding too strongly, and changes between like cases by 0.08 eV (23%). The other methods' errors in the energies were 9% in rev-vdW-DF2, 17% in RPBE-D3, 24% in HSE06-D3 and 19% in ωB97M-V. None of those adsorbates had Cl or Si, so this case counts as unchecked. In 76 adsorptions of molecules on silicon and, less often, its oxide and nitride, mostly weak ones, the mean differences from our values corrected to CCSD(T) were 8% (0.05 eV) for r²SCAN+rVV10, 10% for rev-vdW-DF2, 12% for ωB97M-V, 15% for RPBE-D3 and 17% for HSE06-D3. In 70 random cases, two searches that were at least as thorough as this one differed by over 0.05 eV in five (by up to 1.2 eV, or about 50%), and in a sixth only one of them found a minimum with the molecule whole. So a lower structure is missed in a few per cent or more. In 25 cases, 1.3 to 2 times the area moved the energy by 0.02 eV on average (1%), and 0.19 at most. In 27 cases on nine crystalline faces, a slab half as thick again moved it by 0.01 eV on average (1%) and 0.08 at most, but on rutile TiO₂(110) the thickness moved it by up to 0.3 eV (12%)."}, "notes": ["In r²SCAN+rVV10 the search also met a lower product of a reaction, so the whole adsorbate is at best metastable."], "adsorption_energy_eV": {"RPA+rSE": -0.99, "RPA": -0.78, "r²SCAN+rVV10": -1.19, "rev-vdW-DF2": -1.02, "RPBE-D3": -1.08, "HSE06-D3": -1.3, "ωB97M-V": -1.09}, "agreement": "All the methods agree on the sign.", "parts_of_RPA+rSE_eV": {"without_correlation": 0.21, "RPA_correlation": -0.99, "single_excitations": -0.21}, "structure": {"about": "In Å, from the slab's nearest atom, with z along the outward normal.", "cell_ang": [[12.576, 0.0, 0.0], [-6.288, 10.891, 0.0], [0.0, 0.0, 28.0]], "adsorbate": ["Si -0.35 2.19 1.41", "H -0.69 3.71 1.33", "H 0.02 0.53 1.61", "Cl -2.03 1.84 2.55", "Cl 1.39 2.58 2.45"], "nearest_atoms_of_the_slab": ["Al 0.00 0.00 0.00", "O -0.38 1.78 -0.24", "Al -0.89 4.73 -0.20", "O 0.66 4.17 -0.67", "O -2.20 3.72 -0.62", "O 1.53 -0.46 -0.59", "O -1.30 -0.94 -0.56", "O 2.24 2.17 -0.62", "Al -1.84 2.20 -1.47", "O -1.17 6.38 -0.55", "O -2.94 1.09 -0.58", "Al 0.96 2.78 -1.86", "Al 3.56 3.22 -0.38", "Al -4.51 1.67 -0.38"]}, "run_times": ["the RPA on PBEsol's orbitals, in the DFT code, 2 runs (140 to 145 atoms): 59 to 64 s each on one H100.", "the RPA on PBEsol's orbitals, for the free adsorbate, in the DFT code (5 atoms): 23 s on one H200."]}